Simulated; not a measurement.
{"formula": "CaMn(SO4)2", "space_group": "C2/m", "property": "magnetic ordering temperature, exchange couplings and magnons", "method": {"name": "r²SCAN+U (U = 1.7 eV on Mn) fit to collinear orders' energies, with a classical Monte Carlo", "program": "The DFT code and UppASD 6.0.2", "known_error": "On oxides and fluorides with a U it was mostly too low, and came within a quarter of the measured ordering temperature for 7 of 9 in our first test but only 1 of 11 in a second, where it gave 0.1 to 2 times the measured one, and it was far too high for a ferromagnetic iodide."}, "notes": ["The couplings are from the energies of collinear orders, with the relaxed crystal held. 10 runs were made, in cells of up to 24 atoms. The k-meshes have 30 to 45 points.", "The Curie–Weiss temperature is much rougher than an ordering temperature, and can have the wrong sign where couplings compete.", "A coupling's neighbours are the number of such pairs that an atom of its first site has, on average.", "With the same couplings, quantum spins S would have mean-field and Curie–Weiss temperatures (S + 1)/S times as large as these classical ones.", "With a U the couplings and magnons may still be too strong. Classical spins order too low, which can hide that in the temperature.", "The remaining notes are on the crystal's structure and ground state.", "In our tests on oxides of divalent Mn or Ni, the gap in r²SCAN with a U was mostly too narrow, by up to 1.8 eV.", "r²SCAN+U can choose the wrong magnetic order, or give one to a crystal that really has none."], "caution": "Some of these results are doubtful; see the notes after them.", "values": {"neel_temperature_K": null, "mean_field_temperature_K": 5.8, "curie_weiss_temperature_K": -5.4, "model_keeps_the_order": true, "magnon_bandwidth_meV": 0.62, "fastest_magnon_speed_km_per_s": 0.47, "mean_spins_with_what_they_induce_μB": {"Mn": 5.0}, "chief_couplings": [{"pair": "Mn–Mn", "distance_Å": 4.85, "neighbours": 4, "spins": "half opposed", "J_meV": 0.03}, {"pair": "Mn–Mn", "distance_Å": 5.31, "neighbours": 2, "spins": "opposed", "J_meV": -0.74}, {"pair": "Mn–Mn", "distance_Å": 7.2, "neighbours": 2, "spins": "opposed", "J_meV": 0.0}, {"pair": "Mn–Mn", "distance_Å": 8.58, "neighbours": 4, "spins": "half opposed", "J_meV": 0.0}, {"pair": "Mn–Mn", "distance_Å": 8.94, "neighbours": 4, "spins": "parallel", "J_meV": 0.0}]}, "structure": {"cell": {"a": 8.132, "b": 5.306, "c": 7.2, "beta": 91.75}, "sites": [["Ca", "2a", 0, 0, 0], ["Mn", "2c", 0, 0, 0.5], ["S", "4i", 0.362, 0, 0.7372], ["O", "4i", 0.2527, 0, 0.5727], ["O", "4i", 0.2753, 0, 0.9131], ["O", "8j", 0.0311, 0.2706, 0.2666]], "relaxed_in": "r²SCAN+U (U = 1.7 eV on Mn)", "starting_structure": "a calculated one, made by putting other elements into a structure from the Materials Project or the Crystallography Open Database and relaxing it with the learned potential PET-OMat"}, "ground_state": {"method": "r²SCAN+U", "program": "dft", "energy_above_hull_meV_per_atom": 18, "magnetic_order": "antiferromagnetic"}, "notes_on_the_results": {"notes": ["They are fitted to E = −Σ J e·e over pairs of unit vectors, so a positive J favours parallel spins. There are 5 couplings, out to 8.9 Å, which take in those of longer bonds. The fit has no separate term for 2 bonds within that reach. They have as many terms as there are energies, so nothing tests the fit.", "All of one atom's couplings add up to: Mn +1.50 meV. In such a sum each counts as positive where it favours this order. In the model, parallel spins lie 1.4 meV per spin above this order, with the structure held.", "In the model this order is stable against every small turn, so no spiral, canting or other order lies lower.", "In a classical Monte Carlo (UppASD) it orders at 0.42 K, against 5.8 K in mean field. Its couplings of over a twentieth of the strongest join the spins only into chains. The Monte Carlo's figure then rests on what little holds the order together, and on the shape of the sample that was simulated, so it isn't given as a value. Whether and where the real crystal orders would also depend on quantum fluctuations and on the anisotropy, which is left out.", "The magnons are from linear spin-wave theory without anisotropy. The long waves' speed in the slowest direction couldn't be settled."]}, "run_times": {"this_property": ["r²SCAN+U single point, 6 runs (24 atoms, spin-polarised): from 8 s (36 k-points) to 12 s (45 k-points) on 16 vCPUs (AMD EPYC), summing to 59 s.", "r²SCAN+U single point, 4 runs (24 atoms, spin-polarised): from 18 s to 25 s (both of those: 30 k-points) on 4 vCPUs (AMD EPYC), summing to 84 s.", "UppASD, classical Heisenberg Monte Carlo temperature scan with the model's ground state and spin waves (2 spins and 16 couplings per cell, supercells of some thousands of spins): 37 s on 16 vCPUs (Intel Xeon).", "Together these used 31 vCPU-minutes."]}}